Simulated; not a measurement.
{"formula": "MgZn7Se8", "space_group": "F-43m", "property": "a dopant's or impurity's charge states, levels and formation energy", "of": {"defect": "Pd on Zn's site", "site": ["Zn", "4b", 0.5, 0.5, 0.5]}, "series": ["Guests on Zn's site in MgZn7Se8 (F-43m)", "Pd on Zn's site in different crystals"], "results": {"r²SCAN": {"method": {"name": "r²SCAN supercell at one k-point, searched from several starting structures in PBEsol, corrected for its size, and set against HSE06's band edges, with the energies of the states that are stable or nearly so from a larger supercell of 128 atoms", "program": "VASP 6.6.1 for the supercells and the alignment of the band edges, and our DFT code for the host's permittivities, gap in HSE06 and competing phases, with our own scripts for the search, the relaxations and the size correction", "known_error": "As it's run here, against 33 measured levels of 4d and 5d metals on a site (21 in Si or Ge), this method was 0.18 eV off on average, or 14% of the gap (35% at worst), and mostly too high, where guessing mid-gap is 26% off. Any that it didn't find in the gap (5) count as at its edge. That passed our mark. The tests of the method as it's run here weren't blind: the calculation, and our rules for which values count, were refined after results on those cases had been seen, though nothing was fitted to them. Formation energies were checked only for 8 interstitial 3d metals in Si, and were 0.43 eV (16%) from measured ones on average, and mostly too low.", "formation_energies": "They are VASP's, all raised by 0.03 eV, which is our DFT code's difference from it on single points at a charge of 0, each with its own elements. That is because VASP's PAW files here are lighter."}, "values": {"host_band_gap_in_HSE06_eV": 2.5, "stable_charges": [1, 0, -1], "transition_levels": [{"charges": "+1/0", "above_valence_band_eV": 0.6, "below_conduction_band_eV": 1.9}, {"charges": "0/-1", "above_valence_band_eV": 1.47, "below_conduction_band_eV": 1.03}], "formation_energy_with_fermi_level_at_valence_band_top_eV": {"+1": 1.0, "0": 1.59, "-1": 3.06, "-2": 5.58}, "formation_energy_with_fermi_level_in_mid_gap_eV": 1.59, "growth_for_these_energies": {"favours_the_defect": "most", "chemical_potentials_from_elements_at_0_K_eV": {"Pd": -0.17, "Zn": -1.09}, "in_equilibrium_with": ["the phases into which the crystal would decompose, in its place", "solid PdSe from the Materials Project", "solid ZnSe from the Materials Project"]}, "unpaired_electrons": {"+1": null, "0": 2, "-1": 1}, "capture_of_a_carrier": {"charge_before": -1, "captures": "hole", "zero_phonon_line_eV": 1.47, "relaxation_energy_eV": 0.2, "mean_phonon_energy_meV": 22, "huang_rhys_factor": 9.0, "classical_barrier_to_nonradiative_capture_eV": 1.99, "emission_peak_if_radiative_eV": 1.27, "emission_width_at_300_K_eV": 0.25}}, "bader_charges": {"method": "Bader's partition of r²SCAN's density in our DFT code, on VASP's structures and spins, in units of e. They are usually much smaller than formal charges.", "by_the_cell's_charge": {"+1": {"guest": 0.36, "atom_that_it_replaces": 0.84, "nearest_neighbours": [{"element": "Se", "count": 4, "mean_charge": -0.65, "in_the_perfect_crystal": -0.84}]}, "0": {"guest": 0.31, "atom_that_it_replaces": 0.84, "nearest_neighbours": [{"element": "Se", "count": 4, "mean_charge": -0.72, "in_the_perfect_crystal": -0.84}]}, "−1": {"guest": 0.15, "atom_that_it_replaces": 0.84, "nearest_neighbours": [{"element": "Se", "count": 4, "mean_charge": -0.77, "in_the_perfect_crystal": -0.84}]}}}, "second_code": {"method": "Our DFT code repeated the stable states in r²SCAN as single points on VASP's structures and spins, with its own PAW files and its own energies of the elements. It then searched each for a lower electronic state, with the spin free and the atoms held. The structures, the band edges, any change in a larger supercell and any hydrogen-like estimate are taken from the first calculation, so those aren't checked.", "levels_above_valence_band": {"(+1/0)": {"VASP_eV": 0.6, "dft_eV": 0.59, "difference_as_percent_of_the_gap": -0.3}, "(0/−1)": {"VASP_eV": 1.47, "dft_eV": 1.46, "difference_as_percent_of_the_gap": -0.3}}, "formation_energy_from_the_elements_in_mid_gap": {"VASP_eV": 2.48, "dft_eV": 2.52, "difference_as_percent": 1.3}, "search_by_charge": {"+1": "It found no state more than 0.05 eV lower.", "0": "It found no state more than 0.05 eV lower.", "−1": "It found no state more than 0.05 eV lower."}}}, "HSE06": {"method": {"name": "HSE06 supercell at one k-point, with the atoms relaxed from where r²SCAN left them after a search in PBEsol, and corrected for its size, with r²SCAN's changes of energy in a larger supercell of 128 atoms", "program": "Our DFT code, after the semilocal runs in VASP 6.6.1, with our own scripts for the search, the relaxations and the size correction", "known_error": "As it's run here, against 33 measured levels of 4d and 5d metals on a site (21 in Si or Ge), this method was 0.12 eV off on average, or 10% of the gap (32% at worst), and mostly too high, where guessing mid-gap is 26% off. Any that it didn't find in the gap (6) count as at its edge. That passed our mark. The tests of the method as it's run here weren't blind: the calculation, and our rules for which values count, were refined after results on those cases had been seen, though nothing was fitted to them."}, "values": {"host_band_gap_eV": 2.5, "stable_charges": [1, 0, -1], "transition_levels": [{"charges": "+1/0", "above_valence_band_eV": 0.39, "below_conduction_band_eV": 2.11}, {"charges": "0/-1", "above_valence_band_eV": 1.31, "below_conduction_band_eV": 1.19}], "capture_of_a_carrier": {"charge_before": -1, "captures": "hole", "zero_phonon_line_eV": 1.31, "relaxation_energy_eV": 0.22, "mean_phonon_energy_meV": 23, "huang_rhys_factor": 9.5, "classical_barrier_to_nonradiative_capture_eV": 1.35, "emission_peak_if_radiative_eV": 1.09, "emission_width_at_300_K_eV": 0.26}}}, "DD-RSH-CAM": {"method": {"name": "DD-RSH-CAM supercell at one k-point, with the atoms relaxed from where r²SCAN left them after a search in PBEsol, and corrected for its size, with r²SCAN's changes of energy in a larger supercell of 128 atoms", "program": "Our DFT code, after the semilocal runs in VASP 6.6.1, with our own scripts for the search, the relaxations and the size correction", "known_error": "As it's run here, against 31 measured levels of 4d and 5d metals on a site (21 in Si or Ge), this method was 0.17 eV off on average, or 13% of the gap (32% at worst), and mostly too high, where guessing mid-gap is 25% off. Any that it didn't find in the gap (6) count as at its edge. That passed our mark. It gave no value for 2 more. The tests of the method as it's run here weren't blind: the calculation, and our rules for which values count, were refined after results on those cases had been seen, though nothing was fitted to them."}, "values": {"host_band_gap_eV": 3.2, "stable_charges": [1, 0, -1], "transition_levels": [{"charges": "+1/0", "above_valence_band_eV": 0.54, "below_conduction_band_eV": 2.66}, {"charges": "0/-1", "above_valence_band_eV": 1.58, "below_conduction_band_eV": 1.62}], "capture_of_a_carrier": {"charge_before": 0, "captures": "electron", "zero_phonon_line_eV": 1.62, "relaxation_energy_eV": 0.27, "mean_phonon_energy_meV": 25, "huang_rhys_factor": 10.7, "classical_barrier_to_nonradiative_capture_eV": 1.67, "emission_peak_if_radiative_eV": 1.35, "emission_width_at_300_K_eV": 0.29}}}}, "agreement": "The functionals r²SCAN, HSE06 and DD-RSH-CAM agree that this defect can turn positive (a donor level) or negative (an acceptor level), and that it is stable at a charge of +1, 0 and −1. A level counts here however deep it is, and needn't dope the crystal. Of the levels that can be compared, (0/−1) differs most: r²SCAN, HSE06 and DD-RSH-CAM put it 59%, 52% and 49% of the way up their gaps, and differ by 10% of the gap. These results aren't independent: the hybrids start from r²SCAN's structures and spins, or from each other's, and try no other charge, and r²SCAN takes HSE06's band edges.", "formation_energy_from_the_elements_in_mid_gap": {"about": "The guest comes from its element at 0 K, and any atom that it replaces returns to its own, so no compound limits their chemical potentials. The Fermi level is in the middle of HSE06's gap, and each method has its own lowest charge there. The elements have r²SCAN's structures and magnetic orders in each method, but for weak moments and moves worth under 0.05 eV, and any change that r²SCAN found in a larger supercell is added in each. Unless it's noted otherwise, the r²SCAN and rev-vdW-DF2 values are VASP's, shifted by our DFT code's difference from it on single points in r²SCAN. The HSE06 value comes from the same code and supercells as its levels, with no dispersion forces. The rev-vdW-DF2 value comes from single points in VASP on r²SCAN's structures and spins, at each charge within 0.5 eV of the lowest in r²SCAN. HSE06's and rev-vdW-DF2's formation energies haven't been checked against measurements. HSE06's value rests on elemental Pd, and a hybrid is poorly suited to a metal with partly filled d bands.", "r²SCAN": {"program": "VASP, shifted towards our DFT code", "charge": 0, "energy_eV": 2.52}, "HSE06": {"program": "our DFT code", "charge": 0, "energy_eV": 2.35, "by_charge_with_fermi_level_at_valence_band_top_eV": {"+1": 1.97, "0": 2.35, "−1": 3.66}}, "rev-vdW-DF2": {"program": "VASP, shifted towards our DFT code", "charge": 0, "energy_eV": 2.5}, "agreement": {"on_the_sign": "they agree", "spread_eV": 0.17, "spread_as_percent_of_the_mean_size": 7}}, "explaining_quantities": {"about": "These are for the first supercell, and the charges that came out stable, except those whose energy is only an estimate. Each functional relaxes from the last one's structure, and stops once it's predicted to gain under 8 meV more (16 in r²SCAN, after its first step), so distances may be a few hundredths of an Å off its own minimum, or still the last one's. One k-point can split bonds that should be equal, by as much as 6% for a soft centre in a narrow gap, and so a splitting of that size doesn't show a real distortion. A guest's move off its site may be false too. Orbitals are Kohn–Sham ones at the supercell's one k-point, which misses the band edges, and count from that functional's own valence-band top with no correction for the cell's charge, so they aren't transition levels. The nearest atoms needn't all be bonded.", "host_band_edges_on_r²SCAN's_structure_with_the_mean_potentials_aligned": {"r²SCAN": {"valence_band_top_eV": 0.0, "conduction_band_bottom_eV": 1.95}, "HSE06": {"valence_band_top_eV": -0.34, "conduction_band_bottom_eV": 2.16}}, "host_static_permittivity_in_r²SCAN_principal_values": [9.2, 9.2, 9.2], "r²SCAN": {"moments_and_shares": "within VASP's atomic spheres", "nearest_atoms_of_the_replaced_atom_Å": {"Se": [2.47, 2.47, 2.47, 2.47]}, "by_charge": {"+1": {"is_settled": false, "nearest_atoms_Å": {"Se": [2.51, 2.52, 2.52, 2.52]}, "guest_off_its_site_Å": 0.03, "largest_move_of_a_host_atom_Å": 0.07, "the_cell's_moment_μB": 3, "moment_on_the_guest_μB": 1.06, "highest_filled_orbital": {"eV": 0.0, "percent_on_the_guest": 14}, "lowest_empty_orbital": {"eV": 0.4, "percent_on_the_guest": 54}}, "0": {"nearest_atoms_Å": {"Se": [2.53, 2.53, 2.53, 2.58]}, "guest_off_its_site_Å": 0.08, "largest_move_of_a_host_atom_Å": 0.19, "the_cell's_moment_μB": 2, "moment_on_the_guest_μB": 0.92, "highest_filled_orbital": {"eV": 0.3, "percent_on_the_guest": 53}, "lowest_empty_orbital": {"eV": 0.91, "percent_on_the_guest": 57}}, "-1": {"nearest_atoms_Å": {"Se": [2.51, 2.53, 2.56, 2.59]}, "guest_off_its_site_Å": 0.04, "largest_move_of_a_host_atom_Å": 0.14, "the_cell's_moment_μB": 1, "moment_on_the_guest_μB": 0.6, "highest_filled_orbital": {"eV": 1.15, "percent_on_the_guest": 65}, "lowest_empty_orbital": {"eV": 1.53, "percent_on_the_guest": 70}}}}, "HSE06": {"moments_and_shares": "Hirshfeld's and Voronoi's, in our DFT code", "nearest_atoms_of_the_replaced_atom_Å": {"Se": [2.47, 2.47, 2.47, 2.47]}, "by_charge": {"+1": {"nearest_atoms_Å": {"Se": [2.49, 2.49, 2.49, 2.49]}, "guest_off_its_site_Å": 0.04, "largest_move_of_a_host_atom_Å": 0.05, "the_cell's_moment_μB": 3, "moment_on_the_guest_μB": 1.15, "highest_filled_orbital": {"eV": -0.08, "percent_on_the_guest": 6}, "lowest_empty_orbital": {"eV": 0.95, "percent_on_the_guest": 42}}, "0": {"nearest_atoms_Å": {"Se": [2.5, 2.5, 2.51, 2.56]}, "guest_off_its_site_Å": 0.09, "largest_move_of_a_host_atom_Å": 0.18, "the_cell's_moment_μB": 2, "moment_on_the_guest_μB": 1.01, "highest_filled_orbital": {"eV": 0.1, "percent_on_the_guest": 31}, "lowest_empty_orbital": {"eV": 1.53, "percent_on_the_guest": 48}}, "-1": {"nearest_atoms_Å": {"Se": [2.49, 2.51, 2.56, 2.58]}, "guest_off_its_site_Å": 0.03, "largest_move_of_a_host_atom_Å": 0.12, "the_cell's_moment_μB": 1, "moment_on_the_guest_μB": 0.67, "highest_filled_orbital": {"eV": 0.89, "percent_on_the_guest": 42}, "lowest_empty_orbital": {"eV": 2.47, "percent_on_the_guest": 61}}}}, "DD-RSH-CAM": {"moments_and_shares": "Hirshfeld's and Voronoi's, in our DFT code", "nearest_atoms_of_the_replaced_atom_Å": {"Se": [2.47, 2.47, 2.47, 2.47]}, "by_charge": {"+1": {"nearest_atoms_Å": {"Se": [2.48, 2.48, 2.48, 2.48]}, "guest_off_its_site_Å": 0.04, "largest_move_of_a_host_atom_Å": 0.06, "the_cell's_moment_μB": 3, "moment_on_the_guest_μB": 1.22, "highest_filled_orbital": {"eV": -0.13, "percent_on_the_guest": 3}, "lowest_empty_orbital": {"eV": 1.49, "percent_on_the_guest": 36}}, "0": {"nearest_atoms_Å": {"Se": [2.48, 2.48, 2.49, 2.55]}, "guest_off_its_site_Å": 0.1, "largest_move_of_a_host_atom_Å": 0.18, "the_cell's_moment_μB": 2, "moment_on_the_guest_μB": 1.13, "highest_filled_orbital": {"eV": -0.02, "percent_on_the_guest": 6}, "lowest_empty_orbital": {"eV": 2.29, "percent_on_the_guest": 52}}, "-1": {"nearest_atoms_Å": {"Se": [2.51, 2.53, 2.58, 2.59]}, "guest_off_its_site_Å": 0.04, "largest_move_of_a_host_atom_Å": 0.14, "the_cell's_moment_μB": 1, "moment_on_the_guest_μB": 0.77, "highest_filled_orbital": {"eV": 0.79, "percent_on_the_guest": 34}, "lowest_empty_orbital": {"eV": 3.63, "percent_on_the_guest": 64}}}}}, "structure": {"host": {"relaxed_in": "r²SCAN", "relaxed_by": "our DFT code", "cell": {"a": 11.404}, "sites": [["Mg", "4a", 0, 0, 0], ["Zn", "4b", 0.5, 0.5, 0.5], ["Zn", "24g", 0.0001, 0.25, 0.25], ["Se", "16e", 0.128, 0.128, 0.128], ["Se", "16e", 0.6251, 0.6251, 0.6251]], "starting_structure": "an ordered model of a disordered alloy, made by putting other elements into a structure from the Materials Project or the Crystallography Open Database and relaxing it with the learned potential PET-OMat"}, "defect_in_r²SCAN": {"supercell_vectors_Å": [[0.0, 11.404, 0.0], [-11.404, 0.0, 0.0], [0.0, 0.0, 11.404]], "the_16_nearest_atoms_from_the_guest_by_charge_Å": {"+1, not settled": [["Se", -1.45, -1.45, 1.45], ["Se", 1.44, 1.44, 1.49], ["Se", 1.44, -1.49, -1.44], ["Se", -1.49, 1.44, -1.44], ["Zn", 2.86, 2.85, -0.01], ["Zn", 0.0, 2.85, -2.86], ["Zn", 2.86, 0.0, -2.86], ["Zn", 2.86, -0.05, 2.9], ["Zn", -0.05, 2.86, 2.9], ["Zn", 2.86, -2.9, 0.05], ["Zn", -2.9, 2.86, 0.05], ["Zn", -2.9, -0.05, -2.86], ["Zn", -0.05, -2.9, -2.86], ["Zn", 0.01, -2.9, 2.89], ["Zn", -2.9, 0.01, 2.89], ["Zn", -2.89, -2.89, -0.02]], "0": [["Se", 1.53, -1.33, -1.52], ["Se", -1.33, 1.53, -1.52], ["Se", 1.51, 1.52, 1.35], ["Se", -1.48, -1.48, 1.51], ["Zn", 0.05, -2.78, -2.88], ["Zn", -2.78, 0.04, -2.88], ["Zn", -2.83, -2.84, 0.0], ["Zn", 2.89, -2.78, -0.04], ["Zn", -2.78, 2.89, -0.04], ["Zn", 2.88, 0.04, 2.79], ["Zn", 0.04, 2.89, 2.8], ["Zn", 0.02, -2.83, 2.86], ["Zn", -2.84, 0.03, 2.85], ["Zn", 2.93, 2.93, -0.06], ["Zn", 2.94, 0.08, -2.93], ["Zn", 0.08, 2.94, -2.93]], "-1": [["Se", 1.45, -1.39, -1.52], ["Se", -1.41, 1.43, -1.55], ["Se", -1.48, -1.49, 1.47], ["Se", 1.54, 1.49, 1.47], ["Zn", -2.78, 2.82, -0.07], ["Zn", 2.83, -2.79, -0.06], ["Zn", 0.06, 2.85, 2.82], ["Zn", -2.83, -0.03, 2.84], ["Zn", -2.83, -2.85, 0.01], ["Zn", -0.02, -2.84, 2.85], ["Zn", 0.04, -2.82, -2.89], ["Zn", 2.88, 2.86, 0.01], ["Zn", 2.89, 0.05, 2.84], ["Zn", -2.83, 0.02, -2.91], ["Zn", 0.0, 2.85, -2.9], ["Zn", 2.87, 0.01, -2.9]]}}}, "notes": {"on all the methods": ["Charges from +4 to −2 were calculated, in a supercell of 64 atoms whose images lie 11.4 Å apart. There, at one mean-value k-point, away from Γ, VASP relaxed 83 defect structures with PBEsol, and then, with r²SCAN, the best at each charge that the defect held. A relaxation stops, often at its first step in the second functional, once it is predicted to gain under 4 meV more in the first or 8 meV in the second (16 after its first step), and that gain is counted. One that runs out of steps may have up to 50 meV left. The size correction (after Kumagai and Oba) uses a static permittivity of 9.2. Of the structures in PBEsol, 28 began from random distortions on the reported site, at charges of +2, +1, 0, −1 and −2. Where PBEsol left other forms near the best there, the lowest few were relaxed in r²SCAN too. That stage found no clearly lower state that is counted. Each of two sites of Zn had its own search through the charges. The numbers here are for the site Zn1, on which the defect costs least in r²SCAN, to within 0.1 eV, in mid-gap.", "The levels on the other site are only for information, and are from r²SCAN's energies in the first supercell, counted from HSE06's valence-band top. On Zn2 it costs 0.04 eV more in mid-gap, and has (+1/0) at 0.51 eV; (0/−1) at 1.48 eV; (−1/−2) at 2.48 eV.", "An electron that might trap itself beside it wasn't sought.", "Only the nearest neighbours are listed, so longer bonds may be left out.", "An element's sites are numbered in the order in which the structure lists them.", "Every value leaves out spin–orbit coupling, which in r²SCAN narrows the host's gap by 0.12 eV (6%).", "The host was relaxed with its symmetry kept. On a coarser k-mesh that both codes took, VASP's gap with the supercell's PAW files differs from our DFT code's in HSE06 by −0.019 eV (−0.7%), and in DD-RSH-CAM by −0.023 eV (−0.7%).", "DD-RSH-CAM's share of exact exchange comes from the electronic permittivity in r²SCAN, and wasn't made self-consistent. Fitted to the screening in the random-phase approximation on r²SCAN's bands, its inverse range is 1.22 Å⁻¹.", "The search can still miss a lower structure. In 91 settled defects of a random sample, twelve further random starting structures at each charge that they held lowered the least energy at some Fermi level by over 0.1 eV in 11, in r²SCAN's first supercell. The median of those falls was 0.4 eV (17% of the gap), and the largest 1.9 eV. Counting unstable charges too, 27 of 424 states fell by over 0.1 eV. This record's values include no such further random structures.", "To scale any error here, 0.1 eV is 4% of this crystal's gap in HSE06. The tests and other runs of ours that the methods' notes cite mostly used earlier builds of the programs."], "on r²SCAN": ["Aligned by the mean electrostatic potential, HSE06's valence-band top lies 0.34 eV below r²SCAN's, and its conduction-band bottom 0.20 eV above r²SCAN's, whose gap is 1.95 eV with the supercell's settings. Unless it is said below, a deep level stays put while those edges move, so its depth changes by that edge's shift.", "With r²SCAN, VASP also relaxed the states that are stable or nearly so in a larger supercell, of 128 atoms whose images lie 16.1 Å apart, and corrected them likewise. That changed their energies by +0.14 eV at +2, +0.03 eV at +1, +0.08 eV at 0, +0.05 eV at −1 and +0.11 eV at −2. The results include those changes, while the structures and the relaxation that follows a capture are the first cell's. Any other charge takes the change of the nearest one that was repeated. Counting from the valence-band top, the first cell alone gave (+1/0) at 0.55 eV; (0/−1) at 1.50 eV; (−1/−2) at 2.46 eV.", "At a charge of 0, with two unpaired electrons and 57% of the atoms' spin on one Pd, it has 4 Se at 2.53 to 2.58 Å, where Zn had 4 Se at 2.47 Å. At a charge of −1, with one unpaired electron and 71% of the atoms' spin on one Pd, it has 4 Se at 2.51 to 2.59 Å, where Zn had 4 Se at 2.47 Å. At a charge of +1, with three unpaired electrons and 46% of the atoms' spin on one Pd, it has 4 Se at 2.52 Å, where Zn had 4 Se at 2.47 Å.", "These energies put the crystal 8 meV per atom above its competing phases of other formulas, which is within the functional's error, so it is taken as level with them, which narrows the chemical potentials' range or fixes them.", "At a charge of −1 the defect can capture a hole from the valence-band top, which frees 1.47 eV. The atoms then move, by 2.5 amu^½ Å in mass-weighted distance, and give 0.20 eV to phonons, so the emission peaks at 1.27 eV. Of that relaxation, 0.08 eV is the correction for the cell's size, mostly for the ions' polarisation beyond it. The motion and its forces are only those within the cell. By the forces that set off that motion, the phonons' mean energy is 22 meV, and so the Huang–Rhys factor is 9.0. That makes the band 0.16 eV wide at half its height in the cold, and 0.25 eV at 300 K. The two states' parabolas cross 2.0 eV up, which is the classical barrier to capture without light. Any error in HSE06's gap passes into these energies. Stiff modes rule the phonons' mean energy, so the Huang–Rhys factor is a lower bound. This isn't the light of a transition within Pd's own d or f shells, which wasn't calculated. In our tests of an earlier version of this method in GaN, emission peaks were 0.15 to 0.9 eV too low, or 4 to 26% of its gap.", "Where Pd has a partly filled d or f shell, its levels are less sure, since r²SCAN misplaces such a shell. The spin isn't settled, since in the first supercell, with one unpaired electron the charge of +1 lies only about 0.12 eV higher than with three.", "These numbers aren't settled, and are only for information. With the Fermi level at the valence-band top, the formation energy came out at 2.31 eV at a charge of +3 and 1.15 eV at +2.", "With the Fermi level at the valence-band top, the formation energy is 3.49 eV at a charge of +4. By these runs that charge is never stable, and in a larger cell the defect may not keep it.", "HSE06 often makes so wide a gap too narrow, by a few tenths of an eV or, in the widest, by over 2 eV, so levels may lie further from one edge or both than is given, and one just inside the true gap may be missed. The edges' error also passes into the formation energies of charged states, and of those with a shallow or localised carrier.", "The chemical potentials rest on energies at 0 K in r²SCAN, by our DFT code, of the elements, the host and any competing phases, each relaxed within its symmetry and searched for lower magnetic states in small cells. Those phases were picked from lists of known and predicted crystals by earlier calculations and learned potentials' estimates, so one may have been missed. Unmeasured cells that seem to be only the host with a little of the guest weren't counted.", "The formation energy depends only on the difference between the two chemical potentials, and other pairs may give the same."], "on HSE06": ["Our DFT code then relaxed the perfect cell and nine of the defect's structures in HSE06, on the same lattice. The perfect cell's atoms hardly moved. The valence-band top and the gap of 2.50 eV are HSE06's by our DFT code for the crystal's own cell, whose atoms were relaxed likewise, but on a k-mesh and with its symmetry kept. That hardly changed the gap.", "At each structure's end our DFT code searched for a lower electronic state, with the net spin free. The atoms were held in that search, so it can miss a state that is lower only once they have moved. For the states that count it found none more than 0.03 eV lower.", "With r²SCAN, VASP also relaxed the states that are stable or nearly so in a larger supercell, of 128 atoms whose images lie 16.1 Å apart, and corrected them likewise. That changed their energies by +0.14 eV at +2, +0.03 eV at +1, +0.08 eV at 0, +0.05 eV at −1 and +0.11 eV at −2. HSE06 wasn't run in that cell, and its energies at those charges are given the same changes. Any other charge takes the change of the nearest one that was repeated.", "As the Fermi level rises through the gap, the defect's charge goes from +1 to 0, then −1. (+1/0) lies 0.39 eV above the valence-band top and 2.11 eV below the conduction-band bottom. (0/−1) lies 1.31 eV above the valence-band top and 1.19 eV below the conduction-band bottom.", "Counting from the valence-band top, the study from r²SCAN's energies, in the same gap, has (+1/0) at 0.60 eV; (0/−1) at 1.47 eV.", "At a charge of 0, with two unpaired electrons and 50% of the atoms' spin on one Pd, it has 4 Se at 2.50 to 2.56 Å, where Zn had 4 Se at 2.47 Å. At a charge of +1, with three unpaired electrons and 38% of the atoms' spin on one Pd, it has 4 Se at 2.49 Å, where Zn had 4 Se at 2.47 Å. At a charge of −1, with one unpaired electron and 67% of the atoms' spin on one Pd, it has 4 Se at 2.49 to 2.58 Å, where Zn had 4 Se at 2.47 Å.", "The defect's own relaxation in HSE06 gained 0.10 eV at +4, 0.02 eV at +3, 0.06 eV at +2, 0.02 eV at +1, 0.02 eV at 0, 0.01 eV at −1 and 0.01 eV at −2.", "At a charge of −1 the defect can capture a hole from the valence-band top, which frees 1.31 eV. The atoms then move, by 2.4 amu^½ Å in mass-weighted distance, and give 0.22 eV to phonons, so the emission peaks at 1.09 eV. Of that relaxation, 0.08 eV is the correction for the cell's size, mostly for the ions' polarisation beyond it. The motion and its forces are only those within the cell. By the forces that set off that motion, the phonons' mean energy is 23 meV, and so the Huang–Rhys factor is 9.5. That makes the band 0.17 eV wide at half its height in the cold, and 0.26 eV at 300 K. The two states' parabolas cross 1.3 eV up, which is the classical barrier to capture without light. Any error in HSE06's gap passes into these energies. Stiff modes rule the phonons' mean energy, so the Huang–Rhys factor is a lower bound. This isn't the light of a transition within Pd's own d or f shells, which wasn't calculated. This hybrid's light, as it's calculated here, wasn't checked against measurement.", "Where Pd has a partly filled d or f shell, its levels are less sure, since its starting structures and spins come from semilocal functionals, and a hybrid too can misplace such a shell.", "HSE06 often makes so wide a gap too narrow, by a few tenths of an eV or, in the widest, by over 2 eV, so levels may lie further from one edge or both than is given, and one just inside the true gap may be missed.", "The search can miss holes that are trapped on separate anions, and the hybrid was given a further start for them only where its notes say so, on one choice of atoms. So a state with several holes may lie lower than any here, by some tenths of an eV or more, which would move or add levels on the valence band's side."], "on DD-RSH-CAM": ["Our DFT code then relaxed the perfect cell and nine of the defect's structures in DD-RSH-CAM, on the same lattice. The perfect cell's atoms moved by up to 0.01 Å, which gained 0.02 eV, and the defect's structures were given the same moves beforehand. The valence-band top and the gap of 3.20 eV are DD-RSH-CAM's by our DFT code for the crystal's own cell, whose atoms were relaxed likewise, but on a k-mesh and with its symmetry kept. That hardly changed the gap. DD-RSH-CAM's share of exact exchange falls from 100% at short range to 16% at long range, which is the inverse of the crystal's electronic permittivity, and is half way between at 0.4 Å.", "At each structure's end our DFT code searched for a lower electronic state, with the net spin free. The atoms were held in that search, so it can miss a state that is lower only once they have moved. For the states that count it found none more than 0.03 eV lower.", "With r²SCAN, VASP also relaxed the states that are stable or nearly so in a larger supercell, of 128 atoms whose images lie 16.1 Å apart, and corrected them likewise. That changed their energies by +0.14 eV at +2, +0.03 eV at +1, +0.08 eV at 0, +0.05 eV at −1 and +0.11 eV at −2. DD-RSH-CAM wasn't run in that cell, and its energies at those charges are given the same changes. Any other charge takes the change of the nearest one that was repeated.", "As the Fermi level rises through the gap, the defect's charge goes from +1 to 0, then −1. (+1/0) lies 0.54 eV above the valence-band top and 2.66 eV below the conduction-band bottom. (0/−1) lies 1.58 eV above the valence-band top and 1.62 eV below the conduction-band bottom.", "Counting from the valence-band top, the study from r²SCAN's energies, in HSE06's gap of 2.5 eV, has (+1/0) at 0.60 eV; (0/−1) at 1.47 eV. That puts (+1/0) 1.90 eV and (0/−1) 1.03 eV below HSE06's conduction-band bottom.", "At a charge of 0, with two unpaired electrons and 57% of the atoms' spin on one Pd, it has 4 Se at 2.48 to 2.55 Å, where Zn had 4 Se at 2.47 Å. At a charge of +1, with three unpaired electrons and 41% of the atoms' spin on one Pd, it has 4 Se at 2.48 Å, where Zn had 4 Se at 2.47 Å. At a charge of −1, with one unpaired electron and 77% of the atoms' spin on one Pd, it has 4 Se at 2.51 to 2.59 Å, where Zn had 4 Se at 2.47 Å.", "In DD-RSH-CAM some of the charge is in a band at a charge of +3, so that state is left out.", "The defect's own relaxation in DD-RSH-CAM gained 0.16 eV at +4, 0.19 eV at +2, 0.03 eV at +1, 0.02 eV at 0, 0.01 eV at −1 and 0.01 eV at −2.", "At a charge of 0 the defect can capture an electron from the conduction-band bottom, which frees 1.62 eV. The atoms then move, by 2.6 amu^½ Å in mass-weighted distance, and give 0.27 eV to phonons, so the emission peaks at 1.35 eV. Of that relaxation, 0.08 eV is the correction for the cell's size, mostly for the ions' polarisation beyond it. The motion and its forces are only those within the cell. By the forces that set off that motion, the phonons' mean energy is 25 meV, and so the Huang–Rhys factor is 11. That makes the band 0.20 eV wide at half its height in the cold, and 0.29 eV at 300 K. The two states' parabolas cross 1.7 eV up, which is the classical barrier to capture without light. Any error in DD-RSH-CAM's gap passes into these energies. Stiff modes rule the phonons' mean energy, so the Huang–Rhys factor is a lower bound. This isn't the light of a transition within Pd's own d or f shells, which wasn't calculated. This hybrid's light, as it's calculated here, wasn't checked against measurement.", "Where Pd has a partly filled d or f shell, its levels are less sure, since its starting structures and spins come from semilocal functionals, and a hybrid too can misplace such a shell.", "The search can miss holes that are trapped on separate anions, and the hybrid was given a further start for them only where its notes say so, on one choice of atoms. So a state with several holes may lie lower than any here, by some tenths of an eV or more, which would move or add levels on the valence band's side."]}, "run_times": ["HSE06 single point, with a search for lower states, in our DFT code, 2 runs (64 atoms): 500 to 1,184 s each on 8 vCPUs (Intel Xeon).", "HSE06 relaxation, with a search for lower states, in our DFT code, 10 runs (64 atoms): 137 to 2,892 s each on 8 vCPUs (AMD EPYC, Intel Xeon).", "HSE06 band edges of the host in our DFT code, 2 runs (16 atoms): 35 to 50 s each on 16 vCPUs (AMD EPYC, Intel Xeon).", "HSE06 relaxation of the host's own cell in our DFT code (16 atoms): 105 s on 8 vCPUs (Intel Xeon).", "DD-RSH-CAM single point, with a search for lower states, in our DFT code, 2 runs (64 atoms): 1,095 to 2,132 s each on 8 vCPUs (AMD EPYC, Intel Xeon).", "DD-RSH-CAM relaxation, with a search for lower states, in our DFT code, 10 runs (64 atoms): 589 to 5,721 s each on 8 vCPUs (AMD EPYC, Intel Xeon).", "DD-RSH-CAM band edges of the host in our DFT code, 2 runs (16 atoms): 53 to 81 s each on 16 vCPUs (AMD EPYC, Intel Xeon).", "DD-RSH-CAM relaxation of the host's own cell in our DFT code (16 atoms): 224 s on 8 vCPUs (Intel Xeon).", "HSE06 single point of a reference in our DFT code, 2 runs (1 to 2 atoms): 12 to 20 s each on 8 vCPUs (AMD EPYC).", "r²SCAN single point, with a search for lower states, in our DFT code, 4 runs (64 atoms): 57 to 516 s each on 8 vCPUs (AMD EPYC, Intel Xeon).", "r²SCAN single point of a reference in our DFT code, 2 runs (1 to 2 atoms): 4 to 8 s each on 8 vCPUs (AMD EPYC, Intel Xeon)."]}